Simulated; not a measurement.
{"formula": "Mg2H3F", "space_group": "Cmcm", "property": "band gap", "method": {"name": "HSE06, without phonons or spin–orbit coupling, but for the values that name the coupling", "program": "dft"}, "notes": ["HSE06's band edges were sought on its k-mesh, at points where the ground state's bands lie at or near their edges, and where its own levels pointed to a narrower gap. So a place that symmetry doesn't fix is usually taken from those bands, and is only rough.", "Coordinates of k are in the reciprocal axes of the conventional cell."], "structure": {"cell": {"a": 6.349, "b": 6.468, "c": 6.038}, "sites": [["Mg", "4a", 0, 0, 0], ["Mg", "4c", 0, 0.4941, 0.25], ["H", "4c", 0, 0.1949, 0.25], ["H", "8e", 0.3047, 0, 0], ["F", "4c", 0, 0.8005, 0.25]], "relaxed_in": "r²SCAN", "starting_structure": "a calculated one from the Alexandria database"}, "values": {"band_gap_eV": 5.36, "gap_type": "indirect", "valence_top_at": "near k = (0.2, 0, 0)", "conduction_bottom_at": "near k = (0, 0.55, 0)", "least_direct_gap_eV": 5.69, "least_direct_gap_at": "near k = (0.38, 0, 0)", "band_gap_with_spin_orbit_eV": 5.36}, "ground_state": {"method": "r²SCAN", "program": "dft", "energy_above_hull_meV_per_atom": 20, "band_gap_eV": 4.84, "magnetic_order": "none"}, "notes_on_the_results": {"notes": ["Spin–orbit coupling doesn't change the gap in r²SCAN on this structure, and so is taken not to change HSE06's."], "on_the_method": {"known_error": "In our tests on ten ionic halides to which it gave 4 to 6 eV, HSE06 was 1.1 to 2.6 eV narrower than the measured band gap."}}, "run_times": {"this_property": ["HSE06 single point with band energies (12 atoms, 45 k-points, bands at 8 k-points): 5 s on 16 vCPUs (AMD EPYC).", "r²SCAN+SOC single point with band energies (12 atoms, 72 k-points, with a search for the band edges over many further k-points): 7 s on 16 vCPUs (Intel Xeon).", "Together these used 3.2 vCPU-minutes.", "Of these, the runs added for a study of the band edges with spin–orbit coupling (methods run: r²SCAN+SOC) used 1.9 vCPU-minutes.", "A calculation may also rest on runs that weren't added for it."]}}